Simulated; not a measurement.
{"formula": "Ta2Nb3O12", "space_group": "Pbcn", "property": "magnetic ground state among collinear orders", "method": {"name": "r²SCAN", "program": "dft", "known_error": "On oxides and halides that come out as metals without a U in our tests, it told rightly whether a magnet has a net moment or is an antiferromagnet in 25 of 44, and gave moments to 32 of 38 that have no magnetic order. Its competing phases and elements may have used any of our builds. Put on one zero, their energies agreed within 0.13 meV per atom in nine of ten, but about one magnetic run in fifty ended in another state."}, "notes": ["The moments are spins alone, and a site's is that within a sphere whose radius is about 0.4 of its atom's shortest bond.", "A label such as Nb1 counts that element's sites, in the structure's order.", "The values with spin–orbit coupling rest on a further run, with no atom moved and the spins started along c. All the others leave it out.", "The polarisation is averaged over about 0.1 eV.", "Without a U, r²SCAN can turn an insulating oxide or halide with moments into a metal.", "r²SCAN can give a metal moments that are too large, or that the real one lacks, and can choose the wrong order."], "caution": "Some of these results are doubtful; see the notes after them.", "values": {"magnetic_order": "ferromagnetic", "kind_of_order_is_decided_in_this_method": false, "net_moment_μB_per_formula_unit": 0.76, "magnetisation_T": 0.029, "site_moments_μB": {"Ta": 0.08, "Nb1": 0.05, "Nb2": 0.07}, "spin_polarisation_at_fermi_level_percent": 47, "with_spin_orbit": {"net_spin_moment_μB_per_formula_unit": 0.65}, "without_it_on_the_same_k_points": {"net_spin_moment_μB_per_formula_unit": 0.7}, "list_of_orders": [{"order": "parallel spins", "energy_meV_per_magnetic_atom": 0}, {"order": "no moments", "energy_meV_per_magnetic_atom": 1.9}]}, "structure": {"cell": {"a": 13.41, "b": 9.568, "c": 9.656}, "sites": [["Ta", "8d", 0.1184, 0.2492, 0.0316], ["Nb", "4c", 0, 0.9738, 0.25], ["Nb", "8d", 0.1431, 0.3906, 0.3866], ["O", "8d", 0.0233, 0.313, 0.4374], ["O", "8d", 0.0693, 0.138, 0.8735], ["O", "8d", 0.0888, 0.0872, 0.1558], ["O", "8d", 0.1377, 0.4183, 0.918], ["O", "8d", 0.1604, 0.3547, 0.1996], ["O", "8d", 0.2459, 0.3136, 0.492]], "relaxed_in": "r²SCAN", "starting_structure": "a calculated one from the Alexandria database"}, "ground_state": {"method": "r²SCAN", "program": "dft", "energy_above_hull_meV_per_atom": 98}, "notes_on_the_results": {"notes": ["By their coarse meshes of k-points, the list's energies can be several meV off.", "The magnetic order is undecided, since the lowest states are too close to rank with confidence. One of them has no moments, and the values are for another. The pairs that O bridges at over 140° are Nb–O–Ta at 3.70 to 3.84 Å (149 to 170°).", "This is the lowest state found from 12 collinear starts. The list's distances and energies, per Ta or Nb atom, are from rougher runs with fewer k-points, on the structure relaxed from parallel spins. With the full k-points, and relaxed only where that promised a gain, the best other state lies 1.6 meV per Ta or Nb atom higher.", "The ground state's Fermi level lies about 0.4 eV above a gap of about 3.7 eV, with 4 electrons between them for every 68 atoms. It isn't a half-metal: the minority spin has a gap of 3.96 eV, but the Fermi level lies 0.16 eV above it."]}}